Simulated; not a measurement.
{"material": "amorphous SiO₂/largely crystalline HfO₂ with an oxide layer of 75% Mg and 25% Ba", "family": "dipole layers between amorphous silica and largely crystalline hafnia", "design": {"dopant": "Mg", "codopant": "Ba", "share": 25}, "added_cations_1e14_per_cm2": {"Ba": 1.81, "Mg": 5.44}, "method": "Learned potentials made this structure. NEP89 quenched the two films, and PET-MAD relaxed them, and then, with every mass set to 25 u, melted the middle of the stack at 5000 K, held it at 3200 K for 4.5 ps, cooled it to 1400 K in 9 ps and then to 100 K, and relaxed it. r²SCAN at 500 eV (PAW, Γ point, dipole correction) then relaxed it for up to 12 steps, towards 0.12 eV/Å. Atoms tagged 0 stayed where the potentials put them, and those tagged 2 moved as one body. The undoped stacks' and crystalline oxides' values were calculated beforehand in the DFT code, with the same PAW files. A threshold shift is the vacuum step of a blank, which is the same stack with a layer of HfO₂, less this stack's.", "check_against_measurements": "This method missed its check: for six elements, differences between mean shifts were 0.32 V off, where 0.25 was allowed and predicting no change gives 0.44. That supports a large change's direction, and not its size. The other quantities are unchecked. No measured shift was compared for Ba.", "limits": "There is no silicon channel, gate metal or fixed charge, and the layer was put at the interface by hand. The potentials have no explicit long-range electrostatics. PET-MAD's energies favour large dipoles more than r²SCAN's do, so it probably exaggerates differences between layers. The slab's free faces can set its gap. The melt's height is fixed by an assumed volume for each oxide, which the added thickness mostly repeats.", "note": "This is one small glass. Its step scatters from glass to glass by 0.6 to 1.2 V, depending on the layer, so only the mean of many is a prediction. A state's shares are as the DFT code divides it among the atoms, and another division would give other shares.", "zero_of_the_shifts": "The blank only adds HfO₂ to HfO₂, which should shift nothing, yet its vacuum step lies 0.26 ± 0.05 V from that of the stack with no layer, for an unknown cause. So the zero of these shifts is unsure by about that much, and those from the blank were mostly more negative than the measured ones.", "threshold_shift_of_all_cells_V": {"mean": -0.705, "standard_error": 0.079, "cells": 128, "mean_from_the_stack_with_no_layer": -0.441}, "r2SCAN": {"vacuum_step_hafnia_less_silica_eV": -1.229, "slab_gap_eV": 3.991, "highest_filled_state_shares": {"Si": 0.0, "O": 0.94, "Hf": 0.06, "Mg": 0.0, "Ba": 0.0}, "lowest_empty_state_shares": {"Si": 0.0, "O": 0.39, "Hf": 0.61, "Mg": 0.0, "Ba": 0.0}, "threshold_shift_V": -0.012, "largest_force_left_eV_per_angstrom": 0.089, "dopants": {"Ba": {"effective_coordination_number": 5.82, "oxygen_bond_angstrom": 2.83, "share_of_its_oxygens_on_Si": 0.58, "share_of_its_oxygens_on_Hf": 0.67}, "Mg": {"effective_coordination_number": 4.4, "oxygen_bond_angstrom": 2.027, "share_of_its_oxygens_on_Si": 0.73, "share_of_its_oxygens_on_Hf": 0.55}}, "Si_O_Si_bridges": 39, "oxygens_on_one_Si": 18, "O_O_bonds": 0}, "structure_from_the_learned_potentials": {"cell_angstrom": [10.5, 10.5, 28.0], "elements": "Si Si O O O O Si Si O Si Si Si O O Si O O O O O Si Si Si O Si Si O O Si Si O Si O O O O O Si Si O O O O O O O O O O O Si O Si O O O Si O O O Si O O O O O O O O Si Si O O O O O Hf Hf Hf O O O Hf O O O O O Hf O Hf O Hf O O O O Hf O O Hf O Hf Hf Hf O O Hf Hf O Hf O O O O O Hf O O O O O Hf Hf Hf O Hf O Hf O O O O O O Hf O O O O O Hf O Hf O Mg O O Mg Mg O Ba O O Mg Ba Mg O Mg O", "tags": "1110111010001000001010101001111100010000111001100100101001011110011001011121111112121222212121211222122211121122221211122121211222111122222211211111111111111111", "positions_angstrom": [[5.417, 10.128, 14.267], [8.278, 0.938, 9.13], [1.983, 5.746, 9.45], [2.651, 1.291, 7.068], [4.767, 7.344, 11.221], [8.987, 6.105, 13.839], [3.988, 8.402, 12.177], [8.625, 1.405, 5.959], [6.708, 5.526, 11.146], [2.862, 2.906, 6.999], [1.826, 6.92, 8.352], [10.411, 3.842, 5.909], [4.899, 9.592, 12.797], [6.499, 3.457, 7.232], [7.624, 4.631, 7.276], [4.256, 3.054, 6.077], [7.015, 5.874, 6.452], [8.949, 10.359, 5.536], [3.233, 7.604, 13.348], [7.37, 8.236, 5.411], [10.49, 9.558, 13.07], [3.783, 0.12, 7.106], [2.909, 4.459, 9.813], [3.461, 9.398, 6.075], [7.839, 6.04, 10.091], [7.291, 8.768, 8.617], [8.755, 1.414, 7.602], [7.002, 9.789, 14.308], [5.696, 5.64, 14.113], [5.146, 5.79, 11.337], [7.798, 1.869, 10.345], [0.407, 0.583, 10.558], [2.096, 7.242, 5.206], [6.136, 8.044, 7.727], [7.091, 1.838, 5.473], [2.431, 3.666, 11.118], [9.135, 4.276, 6.822], [0.604, 6.722, 5.693], [6.324, 7.329, 6.263], [3.176, 3.6, 8.457], [0.679, 9.929, 11.665], [4.618, 9.358, 15.507], [4.429, 4.936, 10.186], [7.843, 4.937, 8.84], [9.776, 2.42, 5.327], [7.548, 7.638, 9.775], [1.626, 8.352, 9.102], [1.421, 3.504, 6.492], [3.222, 7.095, 7.528], [6.665, 4.363, 14.276], [3.409, 7.758, 6.05], [8.639, 8.682, 7.658], [1.385, 4.614, 15.507], [4.869, 7.239, 5.542], [3.202, 9.301, 11.055], [10.0, 7.893, 5.428], [8.78, 8.806, 6.009], [1.768, 0.482, 9.678], [7.026, 10.352, 8.865], [4.632, 5.217, 12.83], [9.819, 6.478, 12.459], [10.255, 4.838, 15.823], [9.172, 6.06, 11.01], [5.224, 0.85, 6.881], [3.758, 9.966, 8.567], [9.67, 8.139, 12.691], [0.764, 5.806, 12.403], [0.204, 5.249, 5.072], [0.657, 6.54, 7.31], [2.57, 9.572, 9.596], [5.748, 2.313, 6.36], [9.611, 0.148, 9.684], [2.096, 3.99, 16.817], [1.216, 9.607, 19.319], [7.822, 2.535, 22.922], [2.106, 0.692, 17.461], [8.625, 4.06, 14.64], [2.567, 4.184, 18.753], [2.366, 7.965, 18.654], [4.05, 7.545, 17.352], [4.832, 5.729, 15.514], [2.572, 6.039, 22.916], [8.168, 7.975, 18.903], [10.263, 2.537, 22.865], [1.242, 2.414, 19.295], [7.824, 6.033, 22.917], [2.565, 9.538, 22.92], [10.217, 7.79, 20.908], [8.968, 7.786, 22.495], [9.156, 8.531, 15.474], [6.381, 9.534, 21.395], [8.218, 2.212, 15.266], [8.969, 0.784, 22.497], [6.555, 9.443, 19.306], [7.494, 4.281, 21.105], [4.286, 5.118, 18.335], [8.98, 9.898, 18.861], [3.715, 0.786, 22.495], [4.967, 0.784, 20.91], [7.496, 0.782, 21.109], [0.124, 0.786, 18.532], [4.968, 7.784, 20.908], [3.715, 7.787, 22.492], [3.718, 4.286, 22.497], [7.362, 0.762, 18.695], [6.612, 2.654, 19.277], [8.972, 2.188, 18.551], [1.132, 6.039, 21.389], [5.281, 9.277, 17.514], [7.082, 6.003, 19.261], [6.382, 6.033, 21.394], [7.495, 7.786, 21.107], [4.967, 4.285, 20.912], [10.219, 0.786, 20.909], [5.045, 1.199, 14.189], [10.264, 6.038, 22.862], [5.689, 6.026, 17.455], [1.408, 8.274, 16.884], [3.827, 2.715, 18.936], [2.245, 7.79, 21.101], [2.246, 0.789, 21.104], [0.206, 1.99, 11.267], [6.38, 2.532, 21.395], [10.376, 7.158, 16.108], [1.129, 9.539, 21.39], [7.103, 4.477, 17.157], [3.291, 0.858, 19.039], [10.259, 9.539, 22.864], [1.132, 2.538, 21.392], [2.57, 2.538, 22.921], [3.814, 9.344, 18.99], [10.167, 0.468, 16.592], [9.509, 6.957, 17.86], [5.106, 0.744, 17.992], [5.006, 9.534, 22.863], [8.968, 4.283, 22.492], [5.012, 2.534, 22.869], [5.014, 6.038, 22.868], [7.817, 9.535, 22.928], [2.246, 4.288, 21.105], [1.743, 6.096, 19.226], [7.949, 4.006, 18.869], [10.218, 4.284, 20.907], [8.565, 0.269, 15.368], [9.385, 3.464, 13.004], [0.76, 3.677, 12.26], [6.766, 7.808, 17.397], [6.287, 7.055, 13.785], [8.89, 1.872, 12.008], [7.926, 7.974, 14.013], [1.04, 9.418, 14.261], [4.353, 1.753, 11.761], [9.364, 0.23, 13.377], [1.808, 3.929, 14.104], [1.338, 10.116, 16.013], [5.072, 2.732, 16.264], [2.462, 5.769, 13.299], [1.792, 6.22, 15.291], [3.444, 7.524, 15.404], [7.164, 0.099, 16.853]]}, "structure_after_r2SCAN": {"cell_angstrom": [10.5, 10.5, 28.0], "elements": "Si Si O O O O Si Si O Si Si Si O O Si O O O O O Si Si Si O Si Si O O Si Si O Si O O O O O Si Si O O O O O O O O O O O Si O Si O O O Si O O O Si O O O O O O O O Si Si O O O O O Hf Hf Hf O O O Hf O O O O O Hf O Hf O Hf O O O O Hf O O Hf O Hf Hf Hf O O Hf Hf O Hf O O O O O Hf O O O O O Hf Hf Hf O Hf O Hf O O O O O O Hf O O O O O Hf O Hf O Mg O O Mg Mg O Ba O O Mg Ba Mg O Mg O", "tags": "1110111010001000001010101001111100010000111001100100101001011110011001011121111112121222212121211222122211121122221211122121211222111122222211211111111111111111", "positions_angstrom": [[5.352, 10.213, 14.057], [8.248, 0.957, 9.114], [1.943, 5.754, 9.447], [2.651, 1.291, 7.068], [4.716, 7.401, 11.035], [9.104, 6.268, 13.844], [3.956, 8.433, 12.034], [8.625, 1.405, 5.959], [6.665, 5.548, 11.078], [2.862, 2.906, 6.999], [1.826, 6.92, 8.352], [10.411, 3.842, 5.909], [4.884, 9.631, 12.596], [6.499, 3.457, 7.232], [7.624, 4.631, 7.276], [4.256, 3.054, 6.077], [7.015, 5.874, 6.452], [8.949, 10.359, 5.536], [3.218, 7.63, 13.202], [7.37, 8.236, 5.411], [10.447, 9.61, 12.919], [3.783, 0.12, 7.106], [2.903, 4.489, 9.779], [3.461, 9.398, 6.075], [7.826, 6.049, 10.068], [7.291, 8.768, 8.617], [8.755, 1.414, 7.602], [6.936, 9.888, 14.075], [5.671, 5.74, 13.912], [5.111, 5.854, 11.206], [7.744, 1.919, 10.286], [0.381, 0.67, 10.467], [2.096, 7.242, 5.206], [6.136, 8.044, 7.727], [7.091, 1.838, 5.473], [2.448, 3.693, 11.081], [9.135, 4.276, 6.822], [0.604, 6.722, 5.693], [6.324, 7.329, 6.263], [3.176, 3.6, 8.457], [0.712, 10.052, 11.582], [4.54, 9.44, 15.273], [4.416, 5.003, 10.052], [7.843, 4.937, 8.84], [9.776, 2.42, 5.327], [7.56, 7.651, 9.773], [1.577, 8.374, 9.04], [1.421, 3.504, 6.492], [3.222, 7.095, 7.528], [6.643, 4.474, 14.074], [3.409, 7.758, 6.05], [8.639, 8.682, 7.658], [1.327, 4.652, 15.343], [4.869, 7.239, 5.542], [3.108, 9.35, 10.988], [10.0, 7.893, 5.428], [8.78, 8.806, 6.009], [1.72, 0.534, 9.554], [7.026, 10.352, 8.865], [4.574, 5.296, 12.682], [9.841, 6.555, 12.377], [10.215, 4.819, 15.713], [9.138, 6.03, 11.0], [5.224, 0.85, 6.881], [3.758, 9.966, 8.567], [9.626, 8.22, 12.468], [0.784, 5.898, 12.279], [0.204, 5.249, 5.072], [0.657, 6.54, 7.31], [2.501, 9.608, 9.528], [5.748, 2.313, 6.36], [9.566, 0.162, 9.673], [2.108, 4.024, 16.604], [1.103, 9.732, 19.036], [7.681, 2.654, 22.637], [2.022, 0.823, 17.189], [8.568, 4.135, 14.535], [2.51, 4.295, 18.545], [2.264, 8.071, 18.4], [3.971, 7.634, 17.149], [4.792, 5.866, 15.288], [2.431, 6.159, 22.631], [8.074, 8.099, 18.617], [10.122, 2.657, 22.58], [1.108, 2.542, 19.021], [7.683, 6.153, 22.632], [2.424, 9.658, 22.634], [10.076, 7.91, 20.623], [8.827, 7.906, 22.21], [9.077, 8.67, 15.268], [6.24, 9.654, 21.11], [8.156, 2.282, 15.044], [8.828, 0.903, 22.212], [6.439, 9.566, 19.034], [7.354, 4.401, 20.82], [4.227, 5.174, 18.04], [8.862, 10.016, 18.592], [3.574, 0.905, 22.21], [4.827, 0.904, 20.625], [7.356, 0.902, 20.824], [0.009, 0.915, 18.262], [4.827, 7.903, 20.623], [3.575, 7.907, 22.207], [3.577, 4.406, 22.211], [7.236, 0.891, 18.427], [6.503, 2.783, 18.993], [8.855, 2.301, 18.265], [0.991, 6.159, 21.104], [5.176, 9.388, 17.276], [6.964, 6.117, 18.99], [6.241, 6.153, 21.109], [7.355, 7.906, 20.822], [4.827, 4.405, 20.627], [10.078, 0.905, 20.624], [4.954, 1.273, 13.962], [10.124, 6.158, 22.577], [5.634, 6.133, 17.222], [1.323, 8.344, 16.639], [3.718, 2.808, 18.81], [2.105, 7.91, 20.816], [2.106, 0.909, 20.818], [0.161, 2.095, 11.127], [6.24, 2.651, 21.11], [10.281, 7.233, 15.814], [0.988, 9.659, 21.104], [7.074, 4.597, 16.877], [3.176, 0.956, 18.784], [10.119, 9.659, 22.579], [0.991, 2.658, 21.106], [2.43, 2.658, 22.636], [3.702, 9.459, 18.748], [10.09, 0.559, 16.343], [9.384, 7.05, 17.561], [4.972, 0.866, 17.711], [4.866, 9.654, 22.577], [8.828, 4.403, 22.207], [4.872, 2.654, 22.584], [4.873, 6.158, 22.583], [7.676, 9.655, 22.642], [2.106, 4.408, 20.82], [1.64, 6.201, 18.956], [7.869, 4.113, 18.607], [10.077, 4.404, 20.621], [8.472, 0.339, 15.163], [9.359, 3.596, 12.894], [0.73, 3.755, 12.146], [6.676, 7.934, 17.124], [6.29, 7.126, 13.516], [8.849, 1.982, 11.927], [7.871, 8.1, 13.8], [0.984, 9.375, 14.103], [4.264, 1.675, 11.51], [9.336, 0.295, 13.207], [1.766, 3.961, 13.948], [1.261, 10.192, 15.801], [4.852, 2.872, 16.024], [2.48, 5.777, 13.157], [1.712, 6.258, 15.109], [3.333, 7.597, 15.222], [7.042, 0.186, 16.609]]}, "run_times": ["melt and quench of 2 cells with the learned potential PET-MAD, 64 runs (160 atoms): 1,922 to 4,741 s each on 4 vCPUs (AMD EPYC, Intel Xeon).", "r²SCAN relaxation, 128 runs (160 atoms): 96 to 1,049 s each on 16 vCPUs (AMD EPYC, Intel Xeon).", "HSE06 single point, 4 runs (160 atoms): 416 to 700 s each on 16 vCPUs (AMD EPYC, Intel Xeon)."]}